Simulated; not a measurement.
{"series": "on α-cristobalite SiO₂(101) with 4.9 single silanols per nm²: first AlL₃ binds at O–H and loses L as HL; and in this step NH₃ replaces the grafted group's L with NH₂, releasing HL", "what_changes": "the ligand L", "about": "These values are gathered from the members' own records, and the series may have further members that aren't given here. A pair of members is compared in the methods that have both. The methods disagree on it if two put it in opposite orders, each by more than any stated margin, and it's otherwise too close to tell if one is within that margin. Signs are counted likewise. A percentage is null where the mean size is within the margin. Agreement between methods doesn't show that they're right.", "quantities": [{"quantity": "the adsorption energy, in eV", "methods_and_checks": ["Plane-wave PAW DFT on slabs in VASP 6.6.1, with no zero-point terms. A learned potential proposed the structures, r²SCAN+rVV10 converged them, and any other method is a single point on those. This sort of step missed our check against measurements. Against 4 measured apparent activation energies, of silanes with silica's OH and of water with Al–CH₃, with zero-point terms added, r²SCAN+rVV10 was off by 0.27 eV on average (31% of their mean size), and too low in 2. On the same structures the error was 0.26 eV (30%) in HSE06-D3(BJ), 0.28 eV (33%) in rev-vdW-DF2, 0.48 eV (56%) in RPBE. Of 5 differences over 0.3 eV between those cases, r²SCAN+rVV10 had the right sign in 3, and was off by 0.45 eV (55%) on average. One reference was measured in supercritical CO₂, and one is our slope through two measured rates. No barrier of a metal precursor, or on a nitride, was checked. As a rough test of energies, one molecule's ligand exchanges in r²SCAN+rVV10 released this share of a whole cycle's measured heat, which includes the film's condensation: 72% for Al₂O₃. These checks, and any counts of repeated searches, are from calculations in our DFT code, another code. On our DFT code's structures for 81 cases, VASP's barriers and energies differed from that code's by a mean 0.016 eV in r²SCAN+rVV10 (1.4% of their mean size), by 0.009 eV or less in HSE06-D3(BJ) and RPBE (under 1%), and by 0.031 eV in rev-vdW-DF2 (3%). In the 38 quickest of 64 cases that were repeated whole, r²SCAN+rVV10's values differed by a median 0.013 eV (1%). But three of those searches ended with another path or site, and had values up to fourfold, or 1.5 eV, apart. RPBE has no dispersion term, so can put a state that dispersion binds, as it does a large adsorbed molecule, far too high. The methods' agreement is therefore also counted without it. A value “on a cluster” is a hybrid's on the slab, corrected to the named method on a cluster that is cut from it, and so isn't independent of that hybrid's."], "members": [{"member": "Br", "note": "Its own record lists a doubt. In its adsorbed state a bond of the surface's own has already changed.", "r²SCAN+rVV10": -1.22, "CCSD(T) on a cluster": -1.18, "HSE06-D3(BJ)": -1.25, "rev-vdW-DF2": -1.15, "RPBE": -1.05, "ωB97M-V on a cluster": -1.2}, {"member": "NMe₂", "note": "Its own record lists a doubt. In its adsorbed state a bond of the surface's own has already changed. Its path starts with one bond already parted, for which no saddle was located. Its largest rise ends at a product far above its lowest.", "r²SCAN+rVV10": -0.92, "CCSD(T) on a cluster": -0.92, "HSE06-D3(BJ)": -0.95, "rev-vdW-DF2": -0.85, "RPBE": -0.65, "ωB97M-V on a cluster": -0.93}, {"member": "iBu", "note": "Its own record lists a doubt. In its adsorbed state a bond of the surface's own has already changed.", "r²SCAN+rVV10": -1.17, "HSE06-D3(BJ)": -1.19, "rev-vdW-DF2": -1.08, "RPBE": -0.72, "ωB97M-V on a cluster": -1.14}], "agreement": {"margin": 0.03, "all methods but CCSD(T) on a cluster and RPBE and ωB97M-V on a cluster": {"on_each_member's_sign": {"agree": 3, "disagree": 0}, "on_each_pair's_order": {"agree": 3, "disagree": 0}}, "all methods": {"on_each_member's_sign": {"agree": 3, "disagree": 0}, "on_each_pair's_order": {"agree": 3, "disagree": 0}}, "HSE06-D3(BJ) against r²SCAN+rVV10": {"on_each_member's_sign": {"agree": 3, "disagree": 0}, "on_each_pair's_order": {"agree": 3, "disagree": 0}, "mean_difference": -0.0267, "mean_absolute_difference_as_percent_of_the_mean_size": 2.4, "mean_absolute_difference_in_changes_between_members_as_percent_of_their_mean_size": 3.3}, "rev-vdW-DF2 against r²SCAN+rVV10": {"on_each_member's_sign": {"agree": 3, "disagree": 0}, "on_each_pair's_order": {"agree": 3, "disagree": 0}, "mean_difference": 0.0767, "mean_absolute_difference_as_percent_of_the_mean_size": 6.9, "mean_absolute_difference_in_changes_between_members_as_percent_of_their_mean_size": 6.7}, "RPBE against r²SCAN+rVV10": {"on_each_member's_sign": {"agree": 3, "disagree": 0}, "on_each_pair's_order": {"agree": 3, "disagree": 0}, "mean_difference": 0.297, "mean_absolute_difference_as_percent_of_the_mean_size": 26.9, "mean_absolute_difference_in_changes_between_members_as_percent_of_their_mean_size": 93.3}, "ωB97M-V on a cluster against r²SCAN+rVV10": {"on_each_member's_sign": {"agree": 3, "disagree": 0}, "on_each_pair's_order": {"agree": 3, "disagree": 0}, "mean_difference": 0.0133, "mean_absolute_difference_as_percent_of_the_mean_size": 1.8, "mean_absolute_difference_in_changes_between_members_as_percent_of_their_mean_size": 13.3}, "CCSD(T) on a cluster against r²SCAN+rVV10": {"on_each_member's_sign": {"agree": 2, "disagree": 0}, "on_each_pair's_order": {"agree": 1, "disagree": 0}, "mean_difference": 0.02, "mean_absolute_difference_as_percent_of_the_mean_size": 1.9, "mean_absolute_difference_in_changes_between_members_as_percent_of_their_mean_size": 13.3}}}, {"quantity": "the reaction energy, in eV", "methods_and_checks": ["Plane-wave PAW DFT on slabs in VASP 6.6.1, with no zero-point terms. A learned potential proposed the structures, r²SCAN+rVV10 converged them, and any other method is a single point on those. This sort of step missed our check against measurements. Against 4 measured apparent activation energies, of silanes with silica's OH and of water with Al–CH₃, with zero-point terms added, r²SCAN+rVV10 was off by 0.27 eV on average (31% of their mean size), and too low in 2. On the same structures the error was 0.26 eV (30%) in HSE06-D3(BJ), 0.28 eV (33%) in rev-vdW-DF2, 0.48 eV (56%) in RPBE. Of 5 differences over 0.3 eV between those cases, r²SCAN+rVV10 had the right sign in 3, and was off by 0.45 eV (55%) on average. One reference was measured in supercritical CO₂, and one is our slope through two measured rates. No barrier of a metal precursor, or on a nitride, was checked. As a rough test of energies, one molecule's ligand exchanges in r²SCAN+rVV10 released this share of a whole cycle's measured heat, which includes the film's condensation: 72% for Al₂O₃. These checks, and any counts of repeated searches, are from calculations in our DFT code, another code. On our DFT code's structures for 81 cases, VASP's barriers and energies differed from that code's by a mean 0.016 eV in r²SCAN+rVV10 (1.4% of their mean size), by 0.009 eV or less in HSE06-D3(BJ) and RPBE (under 1%), and by 0.031 eV in rev-vdW-DF2 (3%). In the 38 quickest of 64 cases that were repeated whole, r²SCAN+rVV10's values differed by a median 0.013 eV (1%). But three of those searches ended with another path or site, and had values up to fourfold, or 1.5 eV, apart. RPBE has no dispersion term, so can put a state that dispersion binds, as it does a large adsorbed molecule, far too high. The methods' agreement is therefore also counted without it. A value “on a cluster” is a hybrid's on the slab, corrected to the named method on a cluster that is cut from it, and so isn't independent of that hybrid's."], "members": [{"member": "Br", "note": "Its own record lists a doubt.", "r²SCAN+rVV10": 0.69, "HSE06-D3(BJ)": 0.75, "rev-vdW-DF2": 0.64, "RPBE": 0.62}, {"member": "NMe₂", "note": "Its own record lists a doubt. Its largest rise ends at a product far above its lowest.", "r²SCAN+rVV10": -0.02, "HSE06-D3(BJ)": -0.02, "rev-vdW-DF2": 0.01, "RPBE": -0.28}, {"member": "iBu", "note": "Its own record lists a doubt.", "r²SCAN+rVV10": -1.24, "HSE06-D3(BJ)": -1.15, "rev-vdW-DF2": -1.2, "RPBE": -1.4}], "agreement": {"margin": 0.03, "all methods but RPBE": {"on_each_member's_sign": {"agree": 2, "disagree": 0, "too_close_to_tell": 1}, "on_each_pair's_order": {"agree": 3, "disagree": 0}}, "all methods": {"on_each_member's_sign": {"agree": 2, "disagree": 0, "too_close_to_tell": 1}, "on_each_pair's_order": {"agree": 3, "disagree": 0}}, "HSE06-D3(BJ) against r²SCAN+rVV10": {"on_each_member's_sign": {"agree": 2, "disagree": 0, "too_close_to_tell": 1}, "on_each_pair's_order": {"agree": 3, "disagree": 0}, "mean_difference": 0.05, "mean_absolute_difference_as_percent_of_the_mean_size": 7.7, "mean_absolute_difference_in_changes_between_members_as_percent_of_their_mean_size": 4.7}, "rev-vdW-DF2 against r²SCAN+rVV10": {"on_each_member's_sign": {"agree": 2, "disagree": 0, "too_close_to_tell": 1}, "on_each_pair's_order": {"agree": 3, "disagree": 0}, "mean_difference": 0.00667, "mean_absolute_difference_as_percent_of_the_mean_size": 6.2, "mean_absolute_difference_in_changes_between_members_as_percent_of_their_mean_size": 4.7}, "RPBE against r²SCAN+rVV10": {"on_each_member's_sign": {"agree": 2, "disagree": 0, "too_close_to_tell": 1}, "on_each_pair's_order": {"agree": 3, "disagree": 0}, "mean_difference": -0.163, "mean_absolute_difference_as_percent_of_the_mean_size": 25.1, "mean_absolute_difference_in_changes_between_members_as_percent_of_their_mean_size": 9.8}}}]}